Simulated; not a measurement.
{"formula": "Ba6RhP2", "space_group": "C2/m", "property": "magnetic ground state among collinear orders", "method": {"name": "r²SCAN+rVV10", "program": "dft", "known_error": "On metals with no moment on V to Ni or in an f shell in our tests, it told rightly whether a magnet has a net moment or is an antiferromagnet in 4 of 7, gave moments to 7 of 18 that have no magnetic order, and made weak magnets' moments several times too large. Its competing phases and elements may have used any of our builds. Put on one zero, their energies agreed within 0.13 meV per atom in nine of ten, but about one magnetic run in fifty ended in another state."}, "notes": ["The moments are spins alone, and a site's is that within a sphere whose radius is about 0.4 of its atom's shortest bond.", "A label such as Ba2 counts that element's sites, in the structure's order."], "caution": "Some of these results are doubtful; see the notes after them.", "values": {"magnetic_order": "antiferromagnetic", "kind_of_order_is_decided_in_this_method": true, "net_moment_μB_per_formula_unit": 0.0, "site_moments_μB": {"Ba2": [0.01, -0.01], "Ba3": [0.01, -0.01], "P": [0.01, -0.01]}, "list_of_orders": [{"order": "the ground state's order (spins opposed in none of the Ba3–P pairs at 3.14 Å, 1/3 of the Ba2–P pairs at 3.16 Å and half of the Ba2–Ba2 pairs at 4.34 Å)", "energy_meV_per_magnetic_atom": -16.7}, {"order": "spins opposed in all of the Ba3–P pairs at 3.14 Å", "energy_meV_per_magnetic_atom": -15.7}, {"order": "spins opposed in none of the Ba3–P pairs at 3.14 Å, half of the Ba1–P pairs at 3.15 Å and all of the Ba1–Ba1 pairs at 4.59 Å", "energy_meV_per_magnetic_atom": -15.5}, {"order": "spins opposed in all of the Ba1–Rh pairs at 3.02 Å, all of the Ba2–Ba2 pairs at 4.34 Å and none of the Ba1–Ba1 pairs at 4.59 Å", "energy_meV_per_magnetic_atom": -15.1}, {"order": "parallel spins", "energy_meV_per_magnetic_atom": 0}]}, "structure": {"cell": {"a": 20.316, "b": 4.578, "c": 9.365, "beta": 104.61}, "sites": [["Ba", "4i", 0.154, 0, 0.0988], ["Ba", "4i", 0.1731, 0, 0.571], ["Ba", "4i", 0.4931, 0, 0.7745], ["Rh", "2a", 0, 0, 0], ["P", "4i", 0.3338, 0, 0.6642]], "relaxed_in": "r²SCAN+rVV10", "starting_structure": "a calculated one from the Alexandria database"}, "ground_state": {"method": "r²SCAN+rVV10", "program": "dft", "energy_above_hull_meV_per_atom": 38}, "notes_on_the_results": {"notes": ["By their coarse meshes of k-points, the list's energies can be several meV off.", "Spins are parallel out to 3.14 Å, and opposed in 1/3 of the Ba2–P pairs at 3.16 Å and in none of the Ba3–Ba3 pairs at 4.16 Å. Each spin is spread over several atoms or lies between them. The spin density's absolute value adds up to 1.94 μB per formula unit, and the moments within atomic spheres, without their signs, to 0.05. The state that counts as parallel spins has a net moment of 1.93 μB per formula unit. DFT often gives a metal weak moments that the real one lacks, so this one's may not be real.", "This is the lowest state found from 18 collinear starts. The list's distances and energies, per magnetic atom, are from rougher runs with fewer k-points, on the structure relaxed from parallel spins. With the two compared states relaxed and with the full k-points, this state lies 17.3 meV per magnetic atom below parallel spins. Most of the moment lies outside the spheres of the atoms that count as magnetic, so these energies aren't couplings between those atoms' spins. The list leaves out the starts that lost their opposed spins, or that were compared only on other k-points, and some higher states. The atoms that count as magnetic here are 2/3 of the Ba and all of the P.", "In its magnetic order, a distortion strains the crystal by up to 0.5% and shifts atoms by up to 0.02 Å, which is averaged out in the structure that is given.", "The ground state's bands, in r²SCAN+rVV10, touch or overlap only slightly, and that functional can close a real gap."]}}